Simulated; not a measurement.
{"formula": "NdFe12B6", "space_group": "R-3m", "property": "magnetic ground state among collinear orders", "method": {"name": "r²SCAN", "program": "our DFT code", "known_error": "On metals of V to Ni other than oxides and halides in our tests, it told rightly whether a magnet has a net moment or is an antiferromagnet in 82 of 96, made strong magnets' net moments 14% too large on average, and gave moments to 13 of 22 that have no magnetic order. Its competing phases and elements may have used any of our builds. Put on one zero, their energies agreed within 0.13 meV per atom in nine of ten, but about one magnetic run in fifty ended in another state."}, "notes": ["The moments are spins alone, and a site's is that within a sphere whose radius is about 0.4 of its atom's shortest bond.", "A label such as Fe1 counts that element's sites, in the structure's order.", "Moments that are too large can reverse the polarisation's sign, as they do in iron.", "Nd is calculated as trivalent, with its 4f electrons held in the core, so their moment and levels are left out. Its PAW file is pslibrary's, regenerated with an added f projector that was set by agreement with VASP.", "r²SCAN puts the magnetic metals Cr, Fe and Co too low in energy beside many of their compounds, so one that has been made can seem unstable, most of all where that element is among its competing phases.", "In our tests r²SCAN made most magnetic metals' net moments too large, a few by over half. A weak moment can be several times too large, and even a large one may not be real."], "caution": "Some of these results are doubtful; see the notes after them.", "values": {"magnetic_order_without_4f_moments": "ferromagnetic", "kind_of_order_is_decided_in_this_method": true, "net_moment_without_4f_moments_μB_per_formula_unit": 25.81, "magnetisation_without_4f_moments_T": 1.49, "site_moments_without_4f_moments_μB": {"Nd": -0.18, "Fe1": 1.97, "Fe2": 2.59, "B": -0.19}, "spin_polarisation_at_fermi_level_percent_without_4f_moments": -30, "list_of_orders": [{"order": "parallel spins", "energy_meV_per_magnetic_atom": 0}, {"order": "spins opposed in 1/3 of the Fe1–Fe1 pairs at 2.45 Å, 1/3 of the Fe1–Fe2 pairs at 2.51 Å and half of the Fe1–Fe1 pairs at 2.58 Å", "energy_meV_per_magnetic_atom": 126}, {"order": "spins opposed in none of the Fe1–Fe1 pairs at 2.45 Å, none of the Fe1–Fe2 pairs at 2.51 Å and all of the Fe1–Fe1 pairs at 2.58 Å", "energy_meV_per_magnetic_atom": 138}, {"order": "spins opposed in all of the Fe1–Fe1 pairs at 2.45 Å, half of the Fe1–Fe2 pairs at 2.51 Å and none of the Fe1–Fe1 pairs at 2.58 Å", "energy_meV_per_magnetic_atom": 164}]}, "structure": {"cell": {"a": 9.662, "c": 7.471}, "sites": [["Nd", "3a", 0, 0, 0], ["Fe", "18g", 0.3734, 0, 0.5], ["Fe", "18h", 0.0896, 0.9104, 0.3629], ["B", "18h", 0.153, 0.847, 0.6126]], "relaxed_in": "r²SCAN", "starting_structure": "a calculated one from the Materials Project"}, "ground_state": {"method": "r²SCAN", "program": "our DFT code", "energy_above_hull_meV_per_atom": 67}, "notes_on_the_results": {"notes": ["By their coarse meshes of k-points, the list's energies can be several meV off.", "The polarisation is averaged over about 0.1 eV, and is negative since it favours the minority spin.", "This is the lowest state found from 16 collinear starts. The list's distances and energies, per Fe, are from rougher runs with fewer k-points, on the structure relaxed from parallel spins. With the two compared states relaxed and with the full k-points, the best other state (spins opposed in none of the Fe1–Fe1 pairs at 2.45 Å, all of Fe1–Fe2 at 2.51 Å and all of Fe1–Fe1 at 2.58 Å) lies 100 meV per Fe higher. The list leaves out further states, from +163 up.", "The best other state, which lay at +163 meV per Fe in the rougher runs, has relaxed into a structure that differs from the ground state's by a strain of up to 3.3% and shifts of up to 0.14 Å. A start with parallel spins that is relaxed from there reaches no clearly lower form."]}}